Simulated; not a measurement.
{"formula": "SrMg3Pd", "space_group": "P2_1/m", "property": "plasma frequency and Fermi velocity", "method": {"name": "r²SCAN", "program": "The DFT code and BoltzTraP2 26.3.1", "known_error": "In our tests on 28 metals, its plasma frequencies missed the measured ones by 13% in the median and were mostly too high, most of all in the magnets Fe and FeSn, at 1.7 and 2.6 times the measured."}, "notes": ["BoltzTraP2 interpolated the bands from 4736 irreducible k-points. The sums over the Fermi surface are at 300 K, without spin–orbit coupling. The plasma frequency is Drude's, unscreened. All electrons are taken to have one mean free path λ, which isn't calculated. Correlations that make electrons heavier are left out."], "structure": {"cell": {"a": 5.875, "b": 6.184, "c": 7.437, "beta": 112.92}, "sites": [["Sr", "2e", 0.0684, 0.25, 0.3735], ["Mg", "2e", 0.0406, 0.25, 0.8752], ["Mg", "4f", 0.4694, 0.5055, 0.2028], ["Pd", "2e", 0.6416, 0.25, 0.5325]], "relaxed_in": "r²SCAN", "starting_structure": "a calculated one from the Alexandria database"}, "values": {"plasma_frequency_eV": 4.2, "rms_fermi_velocity_1e5_m_per_s": 6.13, "resistivity_times_mean_free_path_1e-16_ohm_m2": 18.5, "lowest_plasma_frequency_eV": 3.75, "highest_plasma_frequency_eV": 4.84, "resistivity_times_mean_free_path_along_best_axis_1e-16_ohm_m2": 14.8, "resistivity_times_mean_free_path_along_worst_axis_1e-16_ohm_m2": 22.4}, "ground_state": {"method": "r²SCAN", "program": "dft", "energy_above_hull_meV_per_atom": 57, "magnetic_order": "none"}, "notes_on_the_results": {"notes": ["The plasma frequency is 4.84 eV normal to the ab plane, 3.93 along b and 3.75 along a, with a root mean square of 4.20. On their own k-mesh, these sums have 0.45 states per eV and atom at the Fermi level.", "The resistivity times λ is 14.8 × 10⁻¹⁶ Ω m² at 3° from the normal to the ab plane, 20.0 along b and 22.4 at 3° from a, with a harmonic mean of 18.5."]}, "run_times": {"this_property": ["r²SCAN single point with band energies, 11 runs (10 atoms, 192 k-points): from 10 s (bands at 108 k-points) to 43 s (bands at 1,579 k-points) on 16 vCPUs (AMD EPYC), summing to 4.4 min.", "BoltzTraP2, band interpolation and Boltzmann transport, 4 runs (10 atoms, 7 bands): from 6 s (108 irreducible k-points) to 16 s (1,744 irreducible k-points) on 4 vCPUs (AMD EPYC), summing to 35 s.", "BoltzTraP2, band interpolation and Boltzmann transport (10 atoms, 7 bands, 4,736 irreducible k-points): 64 s on 32 vCPUs (Intel Xeon).", "Together these used 1.8 vCPU-hours."]}}